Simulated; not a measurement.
{"material": "amorphous Zr₅₈Al₄₂ oxide", "nominal_atomic_percent": {"Al": 15.05, "O": 64.16, "Zr": 20.79}, "how_its_cells_were_made": "The learned potential PET-MAD-S 1.6 cooled 6 melts of about 101 atoms (starting temperature 3300 to 4100 K) at 73 to 91 K/ps, with its pressure corrected to DFT's, to 45% of their starting temperature, and then to 300 K in a few ps. VASP, in r²SCAN+rVV10 without spin, then relaxed each glass's atoms and volume at 0 K. Springs kept the hot anions from pairing. So fast a quench leaves more disorder than a real glass has, and the composition may really crystallise or unmix.", "cells": 6, "density": {"method": "The volume that VASP's r²SCAN+rVV10 gave after the learned potential's quench.", "known_error": "It was 4% from the measured density (root mean square) in 45 oxide glasses and dense films.", "g_per_cm3": 4.63}, "thermal_conductivity": {"method": "Calculated by the harmonic theory of Allen and Feldman, in r²SCAN+rVV10 without spin, by our plane-wave PAW DFT code. That relaxed each cell's atoms again at its volume, to 0.003 eV/Å, and found its force constants by perturbation theory, at 500 eV and Γ. They were interpolated to 4×4×4 wavevectors, with the long-ranged forces of the Born charges. A mode's diffusivity sums its couplings to the others by the heat flux, and we gave that sum's delta function a Gaussian's standard deviation of 1.2 to 1.3 meV, which is four spacings of the lower half of the modes. The modes have Bose–Einstein statistics, and the structure is frozen at every temperature. Anharmonicity, the long free paths of sound waves, any electrons' heat and a film's interfaces are left out.", "known_error": "It usually reads low, and it failed its check on films. For about 55 bulk oxide glasses at room temperature, it gave a median 0.8 of the measured value, and 0.65 to 1.1 for eight in ten. About a quarter of those were measured as diffusivities, which we multiplied by our own heat capacities. For 19 oxide and nitride films the median was 0.8 too, but that range was 0.5 to 1.6, and it predicted the changes between one laboratory's films no better than assuming none. In–Zn and In–Ga–Zn oxides read 0.45 to 0.75, and no oxide of Hf or Zr could be checked. Other temperatures are nearly unchecked, and the cold values can be much lower still, as Si₃N₄'s was at 100 K.", "numerical_tests": "In tests on three to fourteen oxide cells each, other k-points, a higher cutoff or HSE06 moved the value at 300 K by under 2%. Twice the atoms moved Al₂O₃'s by 2%, and SiO₂'s by −1 ± 8%. VASP's force constants, with our own sum, agreed within 3% in two cells.", "at_300_k_w_per_m_k": 1.05, "its_standard_error_over_the_cells": 0.02, "by_cell_at_300_k_w_per_m_k": {"1": 1.08, "2": 1.08, "3": 1.07, "4": 1.11, "5": 0.956, "6": 1.03}, "thermal_diffusivity_at_300_k_mm2_per_s": 0.425, "by_temperature_w_per_m_k": {"100 K": 0.464, "150 K": 0.685, "200 K": 0.849, "250 K": 0.968, "300 K": 1.05, "400 K": 1.16, "500 K": 1.22, "600 K": 1.26}}, "minimum_thermal_conductivity": {"method": "Cahill and Pohl's formula, for comparison, with the speeds of sound from Voigt's averages of VASP's r²SCAN+rVV10 elastic constants. For those a learned potential proposed how the ions follow a strain.", "known_error": "For about 75 oxides and nitrides, the value at 300 K was a median 1.0 times the measured one, and 0.7 to 1.6 for eight in ten. Such cells' Young's moduli average about a fifth under the measured ones, so the speeds are probably a tenth low.", "longitudinal_and_transverse_speeds_km_per_s": [6.43, 3.47], "at_300_k_w_per_m_k": 1.2, "at_high_temperature_w_per_m_k": 1.4}, "thermodynamics": {"method": "Our harmonic sums over the same r²SCAN+rVV10 modes of our DFT code, at constant volume.", "known_error": "They weren't checked against measurements. They leave out anharmonicity, expansion, the glass transition and the configurational entropy.", "heat_capacity_j_per_g_k": {"100 K": 0.186, "150 K": 0.306, "200 K": 0.404, "250 K": 0.479, "300 K": 0.536, "400 K": 0.61, "500 K": 0.653, "600 K": 0.68}, "vibrational_entropy_at_300_k_j_per_k_and_mole_of_atoms": 16.6, "zero_point_energy_mev_per_atom": 76.8}, "vibrations": {"method": "Our sums over the same harmonic r²SCAN+rVV10 modes and Allen–Feldman diffusivities of our DFT code, with the cells pooled. A participation ratio is 1 where all atoms share a mode's energy equally.", "known_error": "They weren't checked against measurements. In four cells of various glasses, VASP's wavenumbers agreed within about 5 cm⁻¹ (root mean square). So small a cell describes the lowest band poorly, and overstates a localised mode's participation ratio.", "columns": ["per cent of the modes", "their mean diffusivity in mm²/s", "per cent of the conductivity at 300 K", "their mean participation ratio at Γ", "per cent of the infrared intensity at Γ, by the Born charges of every cell"], "by_wavenumber_per_cm": {"0 to 50": [0.7, 1.56, 3.7, 0.16, 0.1], "50 to 100": [4.0, 0.713, 9.3, 0.25, 0.6], "100 to 150": [6.9, 0.562, 12.5, 0.3, 1.4], "150 to 200": [8.1, 0.502, 12.6, 0.37, 2.8], "200 to 250": [8.5, 0.457, 11.7, 0.43, 5.7], "250 to 300": [8.1, 0.417, 9.7, 0.45, 8.5], "300 to 350": [7.8, 0.375, 7.9, 0.47, 9.3], "350 to 400": [7.7, 0.363, 7.0, 0.45, 10.1], "400 to 450": [7.5, 0.355, 6.3, 0.43, 9.6], "450 to 500": [6.9, 0.35, 5.2, 0.41, 10.2], "500 to 550": [6.5, 0.32, 4.1, 0.38, 9.5], "550 to 600": [5.5, 0.295, 2.9, 0.34, 8.7], "600 to 650": [4.7, 0.269, 2.0, 0.32, 6.0], "650 to 700": [4.2, 0.255, 1.6, 0.28, 4.7], "700 to 750": [3.8, 0.281, 1.4, 0.27, 3.3], "750 to 800": [3.5, 0.248, 1.0, 0.21, 3.2], "800 to 850": [2.9, 0.228, 0.7, 0.16, 2.7], "850 to 900": [1.9, 0.196, 0.3, 0.11, 1.8], "900 to 950": [0.9, 0.152, 0.1, 0.06, 1.4], "950 to 1000": [0.2, 0.045, 0.0, 0.03, 0.2]}}, "dielectric_response": {"method": "Perturbation theory in r²SCAN+rVV10 by our DFT code, on a shifted 2×2×2 mesh, with the ions' part from the harmonic modes at Γ. One soft mode can dominate that part in a cell, so these are medians over every cell.", "known_error": "These weren't themselves checked against measurements. In 356 oxide cells both constants were a median 2% above those of a method in VASP, whose static constant erred by about 25% against measured oxides. That one was 1.6 to 1.8 times too high for five of nine films with much La or Zr, and only 0.4 to 0.6 of the four highest measured constants, those of Nb₂O₅, SrTa₂O₆, LaLuO₃ and a bismuth borate.", "electronic_dielectric_constant": 3.98, "static_dielectric_constant": 17.8, "mean_born_charges_e": {"Al": 2.96, "O": -2.31, "Zr": 5.01}}, "run_times": ["r²SCAN+rVV10 relaxation, perturbation theory with a field and Allen–Feldman sums in our DFT code, 6 runs (98 to 103 atoms): 395 to 529 s each on 16 vCPUs (AMD EPYC)."]}